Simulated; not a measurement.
{"formula": "SmMg2H7", "space_group": "P4_12_12", "property": "lattice thermal conductivity", "of": {"temperature_K": 300}, "method": {"name": "the phonons' Boltzmann equation with three-phonon, four-phonon and isotope scattering, and wave-like tunnelling between branches, on forces from r²SCAN", "program": "Our DFT code, phono3py 4.13 and FourPhonon 1.3, with our own scripts for the force constants", "known_error": "In our test of r²SCAN near 300 K on 7 crystals with such strongly damped phonons, it was typically a factor of 1.4 from the measured value, and mostly too low. None of those was a metal or a magnet, or held hydrogen."}, "notes": ["The crystal is taken as perfectly ordered, and any mixing of its elements on one kind of site, as in a solid solution, would usually lower the conductivity, and greatly if their masses differ widely.", "The conductivity is a mean over directions, for the perfect lattice as it is at 0 K, whether or not that survives to this temperature.", "The force constants were fitted to the forces in 36 randomly displaced supercells, with Born charges found by perturbation theory in our DFT code with r²SCAN.", "The strongest bonds set the cubic forces' share, which says little of a loosely held atom.", "The carriers' medians are weighted by the heat that each mode carries, and that of the free path needn't be the product of the other two. These medians follow whichever modes still carry the heat, so more scattering can raise them.", "Branches are counted from the lowest at each wavevector.", "The phonons' mesh has 75 wavevectors, and a listed mode's share of the heat is that of all its equivalent wavevectors together. The modes nearest Γ also stand for the longer waves that the mesh misses, so their shares, and those of the lowest frequencies, depend on the mesh.", "Tunnelling between branches is in the conductivity, and is left out of the shares of the heat and of the medians.", "The 4f levels of Sm, which scatter phonons and hold heat in a real crystal, are left out.", "Hydrogen's zero-point motion is large, and its effect on the force constants is left out. In our test, r²SCAN gave LiH 1.5 times its measured conductivity, and NaH 3 times a pressed pellet's.", "Wavevectors q are in the reciprocal axes of the conventional cell.", "Our tests of these vibrations against measurement had no crystal with a partly filled 4f shell in the core.", "The remaining notes are on the crystal's structure and ground state.", "Sm is calculated as trivalent, with its 4f electrons held in the core, so their moment and levels are left out. Its PAW file is pslibrary's, regenerated with an added f projector that was set by agreement with VASP.", "Sm's empty 4f level may really lie below the conduction band, and narrow the gap.", "The gap in r²SCAN is usually too narrow, unless a real 4f level lies inside it."], "caution": "Some of these results are doubtful; see the notes after them.", "structure": {"cell": {"a": 6.198, "c": 9.351}, "sites": [["Sm", "4a", 0.2275, 0.2275, 0], ["Mg", "8b", 0.0302, 0.738, 0.9006], ["H", "4a", 0.7462, 0.7462, 0], ["H", "8b", 0.0261, 0.9615, 0.3777], ["H", "8b", 0.065, 0.4233, 0.824], ["H", "8b", 0.1586, 0.6909, 0.5041]], "relaxed_in": "r²SCAN", "starting_structure": "a calculated one from the Materials Project"}, "values": {"conductivity_W_per_m_K": 2.1, "conductivity_by_axis_W_per_m_K": {"a": 2.0, "b": 2.0, "c": 2.3}, "isotopically_pure_conductivity_W_per_m_K": 2.2, "conductivity_in_100_nm_grains_W_per_m_K": 1.8, "conductivity_by_axis_within_one_100_nm_grain_W_per_m_K": {"a": 1.8, "b": 1.8, "c": 1.9}, "frequency_below_which_heat_is_carried_in_100_nm_grains_cm-1": {"50%": 80, "90%": 335}, "percent_of_heat_by_the_lowest_three_branches_in_100_nm_grains": 47, "lattice_thermal_diffusivity_mm2_per_s": 1.0, "isochoric_heat_capacity_MJ_per_m3_K": 2.04, "heat_carriers": {"median_free_path_nm": 9.7, "median_speed_km_per_s": 2.5, "median_lifetime_ps": 4.1, "percent_of_heat_capacity_that_carries_half_the_heat": 1.1}, "frequency_below_which_heat_is_carried_cm-1": {"50%": 57, "90%": 306}, "percent_of_heat_by_frequency_cm-1": {"0 to 50": 40, "50 to 100": 25, "100 to 150": 4, "150 to 200": 9, "200 to 250": 8, "250 to 300": 4, "300 to 350": 3, "350 to 400": 0, "400 to 450": 0, "450 to 500": 2, "over 500": 5}, "percent_of_heat_by_branch": {"1": 25, "2": 28, "3": 3, "4": 2, "5": 4, "6": 1, "7 to 120": 36}, "modes_that_carry_the_most_heat": [{"branch": 2, "at": "q = (1/5, 0, 0)", "equivalent_wavevectors": 4, "frequency_cm-1": 42, "speed_km_per_s": 3.4, "lifetime_ps": 14, "percent_of_heat": 11.7}, {"branch": 1, "at": "q = (1/5, 0, 0)", "equivalent_wavevectors": 4, "frequency_cm-1": 36, "speed_km_per_s": 3.1, "lifetime_ps": 14, "percent_of_heat": 10.0}, {"branch": 1, "at": "q = (0, 0, 1/3)", "equivalent_wavevectors": 2, "frequency_cm-1": 40, "speed_km_per_s": 3.1, "lifetime_ps": 19, "percent_of_heat": 8.2}, {"branch": 2, "at": "q = (0, 0, 1/3)", "equivalent_wavevectors": 2, "frequency_cm-1": 40, "speed_km_per_s": 3.1, "lifetime_ps": 18, "percent_of_heat": 7.9}, {"branch": 2, "at": "q = (1/5, 0, 1/3)", "equivalent_wavevectors": 8, "frequency_cm-1": 55, "speed_km_per_s": 2.5, "lifetime_ps": 6.1, "percent_of_heat": 5.2}, {"branch": 1, "at": "q = (1/5, 0, 1/3)", "equivalent_wavevectors": 8, "frequency_cm-1": 50, "speed_km_per_s": 2.4, "lifetime_ps": 4.2, "percent_of_heat": 3.3}, {"branch": 5, "at": "q = (1/5, 0, 1/3)", "equivalent_wavevectors": 8, "frequency_cm-1": 84, "speed_km_per_s": 1.4, "lifetime_ps": 7.2, "percent_of_heat": 2.0}, {"branch": 2, "at": "q = (1/5, 1/5, 0)", "equivalent_wavevectors": 4, "frequency_cm-1": 50, "speed_km_per_s": 2.8, "lifetime_ps": 3.5, "percent_of_heat": 1.8}], "heat_capacity_weighted_anharmonic_linewidth_percent_of_frequency": 4.8, "cubic_forces_at_classical_thermal_displacements_percent_of_harmonic": 19, "four_phonon_percent_of_heat_carrying_phonons_scattering": 14, "tunnelling_percent_of_conductivity": 31}, "ground_state": {"method": "r²SCAN", "program": "our DFT code", "energy_above_hull_meV_per_atom": 33, "magnetic_order_without_4f_moments": "none"}, "notes_on_the_results": {"notes": ["The conductivity would be 24% higher without four-phonon scattering, and unchanged in the relaxation-time approximation.", "Our own correction for the longest sound waves, which phono3py's mesh samples poorly, gives 15% of the conductivity.", "The grains' walls are taken to scatter every phonon. The conductivity in grains includes 0.65 W/(m K) of tunnelling, which was calculated again with the walls' scattering added to the modes' widths. The values by axis within one grain include tunnelling.", "Tunnelling isn't calculated again for the mean values without four-phonon scattering and with one isotope of each element, but is held at 0.65 W/(m K).", "By the fitted force constants, the lowest optical mode at Γ is 48 cm⁻¹, with 93% of its kinetic energy on Sm; and the lowest mode of the waves that double the cell, at M, is 42 cm⁻¹, with 92% of its kinetic energy on Sm. A mode can be low because its atoms are heavy, so these shares needn't show which atom is held most loosely.", "At 300 K its phonons are strongly damped. Heat then also shifts their frequencies, which is left out, and can change the value by a third or more.", "A separate calculation of its harmonic spectrum, by frozen waves, found no imaginary mode at its own wavevectors."]}, "run_times": {"this_property": ["Drawing of randomly displaced supercells: 4 s on 4 vCPUs (Intel Xeon).", "Our DFT code, r²SCAN single point, 40 runs: from 11 s (120 atoms, 2×2×2 k-mesh) to 42 s (200 atoms, 12 k-points) on 16 vCPUs (AMD EPYC), summing to 14 min.", "Our DFT code, r²SCAN DFPT permittivity and Born charges with their ground state (40 atoms, 36 k-points, 144-point k-mesh for the field's response in a reduced basis): 99 s on 16 vCPUs (AMD EPYC).", "phono3py and FourPhonon, phonon Boltzmann transport with three-phonon scattering and randomly sampled four-phonon processes, after a fit of force constants to given forces (40 atoms, 75 three-phonon q-points): 4.2 min on 16 vCPUs (AMD EPYC).", "Together these used 5.3 vCPU-hours."]}}